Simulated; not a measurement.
{"formula": "BaZn2GaGe", "space_group": "I4mm", "property": "plasma frequency and Fermi velocity", "method": {"name": "r²SCAN", "program": "The DFT code and BoltzTraP2 26.3.1", "known_error": "In our tests on 28 metals, its plasma frequencies missed the measured ones by 13% in the median and were mostly too high, most of all in the magnets Fe and FeSn, at 1.7 and 2.6 times the measured."}, "notes": ["BoltzTraP2 interpolated the bands from 444 irreducible k-points. The sums over the Fermi surface are at 300 K, without spin–orbit coupling. The plasma frequency is Drude's, unscreened. All electrons are taken to have one mean free path λ, which isn't calculated. Correlations that make electrons heavier are left out."], "values": {"plasma_frequency_eV": 4.53, "rms_fermi_velocity_1e5_m_per_s": 7.1, "resistivity_times_mean_free_path_1e-16_ohm_m2": 18.1, "lowest_plasma_frequency_eV": 3.77, "highest_plasma_frequency_eV": 4.86, "resistivity_times_mean_free_path_along_best_axis_1e-16_ohm_m2": 16.7, "resistivity_times_mean_free_path_along_worst_axis_1e-16_ohm_m2": 21.9}, "structure": {"cell": {"a": 4.475, "c": 10.829}, "sites": [["Ba", "2a", 0, 0, 0], ["Zn", "4b", 0, 0.5, 0.2483], ["Ga", "2a", 0, 0, 0.6233], ["Ge", "2a", 0, 0, 0.3794]], "relaxed_in": "r²SCAN", "starting_structure": "a calculated one from the Open Quantum Materials Database"}, "ground_state": {"method": "r²SCAN", "program": "dft", "energy_above_hull_meV_per_atom": 11, "magnetic_order": "none"}, "notes_on_the_results": {"notes": ["The plasma frequency is 4.86 eV in the ab plane and 3.77 along c, with a root mean square of 4.53. On their own k-mesh, these sums have 0.34 states per eV and atom at the Fermi level.", "The resistivity times λ is 16.7 × 10⁻¹⁶ Ω m² in the ab plane and 21.9 along c, with a harmonic mean of 18.1."]}, "run_times": {"this_property": ["r²SCAN single point with band energies, 4 runs (5 atoms, 400 k-points): from 19 s (bands at 89 k-points) to 40 s (bands at 320 k-points) on 4 vCPUs (AMD EPYC), summing to 2.0 min.", "r²SCAN single point with band energies (5 atoms, 400 k-points, bands at 444 k-points): 16 s on 16 vCPUs (AMD EPYC).", "BoltzTraP2, band interpolation and Boltzmann transport, 3 runs (5 atoms, 3 bands): from 6 s (180 irreducible k-points) to 8 s (444 irreducible k-points) on 4 vCPUs (AMD EPYC), summing to 21 s.", "Together these used 14 vCPU-minutes."]}}